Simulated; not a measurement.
{"formula": "Nb4GeC2As", "space_group": "P-6m2", "property": "electric field gradients and quadrupole couplings", "method": {"name": "r²SCAN", "program": "dft", "known_error": "In our tests on 74 crystals, 83 quadrupole couplings of various elements lay typically 10% from the measured ones, and within 25% four times in five, though small ones can be far off."}, "notes": ["The gradients are for atoms at rest. Vzz is the tensor's principal value of largest size. A coupling is the size of eQVzz/h, for the isotope's tabulated quadrupole moment Q (Stone, IAEA, INDC(NDS)-0833, 2021). A site's number counts its element's sites in the structure's order.", "At Nb1, Nb2, Ge and C, a coarser mesh of k-points may change the gradient by up to a quarter, or by 0.04 × 10²¹ V/m² where it is small."], "structure": {"cell": {"a": 3.312, "c": 12.1}, "sites": [["Nb", "2g", 0, 0, 0.347], ["Nb", "2h", "1/3", "2/3", 0.1586], ["Ge", "1a", 0, 0, 0], ["C", "2i", "2/3", "1/3", 0.2517], ["As", "1d", "1/3", "2/3", 0.5]], "relaxed_in": "r²SCAN", "starting_structure": "a calculated one from the Open Quantum Materials Database"}, "values": {"sites": {"Nb1": {"Vzz_1e21_V_per_m2": 0.61, "asymmetry": 0.0, "isotope": "93Nb", "quadrupole_coupling_size_MHz": 4.69, "highest_NQR_line_MHz": 0.782}, "Nb2": {"Vzz_1e21_V_per_m2": 0.46, "asymmetry": 0.0, "isotope": "93Nb", "quadrupole_coupling_size_MHz": 3.57, "highest_NQR_line_MHz": 0.595}, "Ge": {"Vzz_1e21_V_per_m2": -11.9, "asymmetry": 0.0, "isotope": "73Ge", "quadrupole_coupling_size_MHz": 56.6, "highest_NQR_line_MHz": 9.44}, "C": {"Vzz_1e21_V_per_m2": 0.15, "asymmetry": 0.0}, "As": {"Vzz_1e21_V_per_m2": -4.2, "asymmetry": 0.0, "Vzz_axis": "along c", "isotope": "75As", "quadrupole_coupling_size_MHz": 31.6, "highest_NQR_line_MHz": 15.8}}}, "ground_state": {"method": "r²SCAN", "program": "dft", "energy_above_hull_meV_per_atom": 3, "magnetic_order": "none"}, "notes_on_the_results": {"notes": ["By Löwdin's projections, As's p orbital along the axis of Vzz holds 1.28 electrons, and the two across it 1.20 each on average. These counts move charge from anions to cations, so they compare only between sites with like neighbours, and to about 0.03 electron. In our tests an imbalance of under 0.2 electron followed the gradient poorly."]}, "run_times": {"this_property": ["r²SCAN single point with electric field gradients (8 atoms, 4,375 k-points): 15 s on 16 vCPUs (AMD EPYC).", "r²SCAN single point with electric field gradients (8 atoms, 2,166 k-points): 34 s on 4 vCPUs (AMD EPYC).", "r²SCAN single point (8 atoms, 900 k-points): 29 s on 4 vCPUs (AMD EPYC).", "Together these used 8.2 vCPU-minutes."]}}